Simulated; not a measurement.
{"formula": "Mg2SiO4", "space_group": "P-3m1", "property": "surface energy and band edges", "of": {"face": "(1 0 -1 0)", "termination": "half a plane of Mg, with 2 O at 0.97 Å beneath it as cut"}, "method": {"name": "r²SCAN on a slab, with HSE06 for the band edges that are marked so", "program": "dft", "known_error": "In our tests on ten faces, ionisation energies were on average 0.4 eV off in HSE06 and 0.8 in r²SCAN, and up to 1.1 and 1.7 too low (MgO), and seven faces' affinities 0.3 and 0.4 eV off on average, and up to 0.9 and 1.2; the surface energy is untested."}, "notes": ["The band edges are the crystal's own, and leave out the face's states in the gap.", "The cut leaves half of one plane on each side, and a face that ends in a whole plane can have very different values.", "The cut breaks 21.1 Mg–O (2.05 to 2.21 Å) bonds per nm², for the two new faces together.", "The slab is bare and stoichiometric. A learned potential (PET-OMat) chose its cut and starting positions, from which r²SCAN relaxed it, with its middle held. A reconstruction may have been missed.", "The remaining notes are on the crystal's structure and ground state.", "A real form can lie above another if it is made at high pressure or temperature. DFT can also misrank two forms, as r²SCAN puts rutile above anatase, and hcp Co above bcc.", "The gap in r²SCAN is typically 20 to 30% too narrow, by our tests."], "structure": {"cell": {"a": 5.939, "c": 4.777}, "sites": [["Mg", "1a", 0, 0, 0], ["Mg", "3f", 0.5, 0, 0.5], ["Si", "2d", "1/3", "2/3", 0.073], ["O", "2d", "1/3", "2/3", 0.735], ["O", "6i", 0.1884, 0.8116, 0.2232]], "relaxed_in": "r²SCAN", "starting_structure": "a calculated one from the Materials Project", "slab": {"atoms": 84, "thickness_A": 15.4, "surface_cell": {"a": 7.62, "b": 7.62, "gamma": 77.6}}}, "values": {"surface_energy_J_per_m2": 1.84, "ionisation_energy_eV": 5.16, "electron_affinity_eV": -0.46, "ionisation_energy_hse06_eV": 5.95, "electron_affinity_hse06_eV": -0.72, "gap_at_face_eV": 2.12, "filled_surface_states_above_valence_top_eV": 1.28, "empty_surface_states_below_conduction_bottom_eV": 2.22, "tensile_surface_stress_averaged_over_directions_N_per_m": -2.2, "outer_atoms_move_out_from_slab_middle_A": {"Mg": {"least": -0.78, "greatest": -0.06}}}, "ground_state": {"method": "r²SCAN", "program": "dft", "energy_above_hull_meV_per_atom": 66, "magnetic_order": "none"}, "notes_on_the_results": {"notes": ["Another cut of this face gives 1.81 J/m², as the mean of its two sides.", "Another cut of this face gives 1.62 J/m², as the mean of its two sides.", "The remaining notes are on the crystal's structure and ground state.", "The crystal lies 66 meV per atom above another structure of this formula, a measured one (COD 9014297) in space group Pnma."]}, "run_times": {"this_property": ["The learned potential PET-OMat, first guess at the structure, which DFT may not use (14 atoms): 6 s on 4 vCPUs (AMD EPYC).", "The learned potential PET-OMat, screening and relaxations of candidate slabs, 4 runs (at most 128 atoms): from 1.9 min (1 face) to 8.7 min (12 faces) on 16 vCPUs (AMD EPYC), summing to 17 min.", "r²SCAN single point, 18 runs: from 12 s (42 atoms, 20 k-points, cell with vacuum) to 5.2 min (98 atoms, 64 k-points, cell with vacuum) on 16 vCPUs (AMD EPYC), summing to 21 min.", "r²SCAN single point, 9 runs: from 10 s (14 atoms, 90 k-points) to 33 s (28 atoms, 20 k-points, cell with vacuum) on 4 vCPUs (AMD EPYC), summing to 2.8 min.", "r²SCAN relaxation in a fixed cell, 8 runs (cell with vacuum): from 12 s (28 atoms, 12 k-points, 5 steps) to 97 s (140 atoms, 6 k-points, 7 steps) on 16 vCPUs (AMD EPYC), summing to 4.4 min.", "r²SCAN single point with band energies, 4 runs (cell with vacuum): from 37 s (42 atoms, 20 k-points, bands at 28 k-points) to 2.9 min (140 atoms, 8 k-points, bands at 18 k-points) on 16 vCPUs (AMD EPYC), summing to 4.9 min.", "r²SCAN single point with band energies, 2 runs (14 atoms, bands at 1 k-point): 5 s (60 k-points) and 6 s (48 k-points) on 4 vCPUs (AMD EPYC).", "HSE06 single point (14 atoms, 48 k-points): 15 s on 16 vCPUs (AMD EPYC).", "HSE06 single point, 4 runs (cell with vacuum): from 1.8 min (28 atoms, 9 k-points) to 28 min (84 atoms, 6 k-points) on 16 vCPUs (AMD EPYC), summing to 38 min.", "Together these used 23 vCPU-hours.", "These runs were for 7 cuts of its faces together."]}}